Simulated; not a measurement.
{"formula": "VCoRhCu", "space_group": "F-43m", "property": "altermagnetism and spin splitting", "method": {"name": "r²SCAN", "program": "dft", "known_error": "Its classing of a given order agreed with a second analysis for all 137 antiferromagnets in our tests, so it is as sure as the calculated order and structure."}, "notes": ["The remaining notes are on the crystal's structure and ground state.", "r²SCAN puts the magnetic metals Cr, Fe and Co too low in energy beside many of their compounds, so one that has been made can seem unstable, most of all where that element is among its competing phases.", "r²SCAN can give a metal moments that are too large, or that the real one lacks, and can choose the wrong order."], "caution": "The crystal's structure or ground state is in some doubt; see the notes after the results.", "values": {"is_altermagnet": false, "largest_spin_moment_within_a_sphere_μB": 1.45}, "structure": {"cell": {"a": 5.808}, "sites": [["V", "4a", 0, 0, 0], ["Co", "4c", 0.25, 0.25, 0.25], ["Rh", "4d", 0.75, 0.75, 0.75], ["Cu", "4b", 0.5, 0.5, 0.5]], "relaxed_in": "r²SCAN", "starting_structure": "a calculated one from the Alexandria database"}, "ground_state": {"method": "r²SCAN", "program": "dft", "energy_above_hull_meV_per_atom": 92, "magnetic_order": "antiferromagnetic"}, "notes_on_the_results": {"notes": ["In the calculated order, spins are opposed in 2/3 of the Co–Co pairs at 4.11 Å and in none at 5.81 Å. The real crystal's pattern can be another.", "It isn't an altermagnet, since a translation takes one spin's atoms to the other's, which makes the two spins' bands the same at every k-point. None of the orders that were searched is one.", "The remaining notes are on the crystal's structure and ground state.", "In its magnetic order, a distortion strains the crystal by up to 1.5%, which is averaged out in the structure that is given."]}}